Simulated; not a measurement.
{"formula": "Mn5Co4Ru", "space_group": "P4/mmm", "property": "relaxed structure and formation energy", "method": {"name": "r²SCAN", "program": "dft", "known_error": "On magnetic metals in our tests, it missed measured formation enthalpies by 0.08 eV per atom and volumes by 2% on average. Its competing phases and elements may have used any of our builds. Put on one zero, their energies agreed within 0.13 meV per atom in nine of ten, but about one magnetic run in fifty ended in another state."}, "notes": ["A learned potential took the relaxation's first steps, and DFT finished it. No distortion of lower symmetry was looked for, except any that an order of spins or orbitals brings, so the crystal may be unstable against one.", "The hull is built from a list of measured and predicted phases of these elements, in the same method. Most of those were relaxed by a learned potential and then loosely by DFT, which in a few left the potential's cell as it was.", "In our tests the cohesive energies of 22 transition metals missed by 0.4 eV per atom on average, and a compound carries its elements' errors in proportion.", "The states at the Fermi level are averaged over about 0.1 eV.", "A label such as Mn1 counts that element's sites, in the structure's order.", "The formation energy is relative to antiferromagnetic δ-Mn (lower in r²SCAN than its usual form), ferromagnetic fcc Co (lower in r²SCAN than its usual form) and hcp Ru.", "Our list of phases has no other structure of this formula, so none was compared.", "r²SCAN puts the magnetic metals Cr, Fe and Co too low in energy beside many of their compounds, so one that has been made can seem unstable, most of all where that element is among its competing phases. In our tests, the formation energies of CoSb, Co₂P, Zr₂Co, HfCo₂, FeGe, FeSi and Cr₃Si lay about 0.1 to 0.2 eV per atom above measured ones, but those of Pt's alloys with Cr or Fe (CrPt₃, FePt, FePt₃ and Fe₃Pt) lay about as far below.", "r²SCAN can give a metal moments that are too large, or that the real one lacks, and can choose the wrong order.", "r²SCAN's large moments on Mn made several metals' volumes over 5% too large in our tests."], "structure": {"cell": {"a": 2.863, "c": 14.515}, "sites": [["Mn", "1a", 0, 0, 0], ["Mn", "2g", 0, 0, 0.1943], ["Mn", "2g", 0, 0, 0.3889], ["Co", "2h", 0.5, 0.5, 0.0969], ["Co", "2h", 0.5, 0.5, 0.293], ["Ru", "1d", 0.5, 0.5, 0.5]], "relaxed_in": "r²SCAN", "before_relaxation": {"source": "a calculated one from the Alexandria database", "space_group": "P4/mmm", "cell": {"a": 2.877, "c": 14.532}, "sites": [["Mn", "1a", 0, 0, 0], ["Mn", "2g", 0, 0, 0.1949], ["Mn", "2g", 0, 0, 0.3904], ["Co", "2h", 0.5, 0.5, 0.0972], ["Co", "2h", 0.5, 0.5, 0.2936], ["Ru", "1d", 0.5, 0.5, 0.5]]}}, "values": {"formation_energy_eV_per_atom": -0.124, "energy_above_hull_meV_per_atom": 57, "cohesive_energy_eV_per_atom": 4.26, "band_gap_eV": 0.0, "states_at_fermi_level_per_eV_per_atom": 0.69, "unenhanced_sommerfeld_coefficient_mJ_per_K2_per_mol_of_atoms": 1.62, "density_g_per_cm3": 8.54, "volume_Å3_per_atom": 11.9, "magnetic_order": "ferrimagnetic", "kind_of_order_is_decided_in_this_method": true, "net_moment_μB_per_formula_unit": 19.48, "dimensions_of_bonding": 3, "is_polar": false, "nearest_neighbours_Å": {"Mn–Co": 2.46, "Mn–Ru": 2.59}, "neighbours": {"Mn1": "8 Co at 2.46 Å and 6 Mn (2 at 2.82 and 4 at 2.86 Å)", "Mn2": "8 Co (4 at 2.47 and 4 at 2.48 Å) and 6 Mn (2 at 2.82 and 4 at 2.86 Å)", "Mn3": "4 Co at 2.46 Å, 4 Ru at 2.59 Å and 5 Mn (1 at 2.82 and 4 at 2.86 Å)", "Co1": "8 Mn (4 at 2.46 and 4 at 2.47 Å) and 6 Co (1 at 2.81, 1 at 2.85 and 4 at 2.86 Å)", "Co2": "8 Mn (4 at 2.46 and 4 at 2.48 Å), 5 Co (1 at 2.85 and 4 at 2.86 Å) and 1 Ru at 3.00 Å", "Ru": "8 Mn at 2.59 Å, 4 Ru at 2.86 Å and 2 Co at 3.00 Å"}, "lowest_mixture_of_other_formulas": [{"formula": "Mn2Co", "space_group": "I4/mmm", "share_of_atoms": 0.6, "formation_energy_eV_per_atom": -0.227, "structure_is_from": "our own calculations"}, {"formula": "MnCo2", "space_group": "Cmmm", "share_of_atoms": 0.3, "formation_energy_eV_per_atom": -0.151, "structure_is_from": "our own calculations"}, {"formula": "Ru", "share_of_atoms": 0.1}], "energy_above_that_mixture_meV_per_atom": 57}, "run_times": {"relaxation_and_ground_state": ["The learned potential PET-OMat, first guess at the structure, which DFT may not use (10 atoms): 13 s on 4 vCPUs (AMD EPYC).", "r²SCAN single point, 2 runs (10 atoms, spin-polarised): 28 s (72 k-points) and 68 s (392 k-points, light settings) on 4 vCPUs (AMD EPYC).", "r²SCAN relaxation, 5 runs (spin-polarised): from 14 s (10 atoms, 324 k-points, 5 steps) to 2.8 min (20 atoms, 160 k-points, 15 steps) on 16 vCPUs (AMD EPYC), summing to 5.0 min.", "r²SCAN single point, 16 runs (10 atoms, spin-polarised, light settings): from 18 s to 27 s (both of those: 392 k-points) on 4 vCPUs (AMD EPYC), summing to 5.8 min.", "r²SCAN single point, 29 runs (spin-polarised): from 14 s (20 atoms, 196 k-points, light settings) to 36 s (20 atoms, 392 k-points) on 16 vCPUs, summing to 9.5 min.", "r²SCAN single point with band energies (10 atoms, 784 k-points, bands at 198 k-points, spin-polarised): 24 s on 16 vCPUs (AMD EPYC).", "Together these used 4.5 vCPU-hours."]}}